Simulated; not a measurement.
{"formula": "Zn3Mn9O16", "space_group": "P-4m2", "property": "band gap", "method": {"name": "HSE06, without phonons or spin–orbit coupling", "program": "dft", "known_error": "In our tests on 44 magnetic insulators of 3d metals, HSE06 missed the measured gap, mostly an edge of absorption, by 0.7 eV on average, and was usually too wide."}, "notes": ["Excitations within a partly filled d shell can absorb light far below this gap.", "The remaining notes are on the crystal's structure and ground state.", "r²SCAN+U can choose the wrong magnetic order, or give one to a crystal that really has none."], "caution": "The crystal's structure or ground state is in some doubt; see the notes after the results.", "structure": {"cell": {"a": 5.735, "c": 9.323}, "sites": [["Zn", "1a", 0, 0, 0], ["Zn", "2g", 0, 0.5, 0.2489], ["Mn", "1c", 0.5, 0.5, 0.5], ["Mn", "4j", 0.2489, 0, 0.3721], ["Mn", "4k", 0.2496, 0.5, 0.8763], ["O", "4j", 0.2271, 0, 0.6207], ["O", "4j", 0.2738, 0, 0.1278], ["O", "4k", 0.2222, 0.5, 0.635], ["O", "4k", 0.2742, 0.5, 0.1204]], "relaxed_in": "r²SCAN+U (U = 1.7 eV on Mn)", "starting_structure": "a calculated one from the Materials Project"}, "values": {"band_gap_eV": 2.77, "gap_type": "direct", "valence_top_at": "A", "conduction_bottom_at": "A", "least_direct_gap_eV": 2.77, "sizes_of_the_largest_moments_within_atomic_spheres_μB": {"Mn": 4.04}}, "ground_state": {"method": "r²SCAN+U", "program": "dft", "energy_above_hull_meV_per_atom": 0, "band_gap_eV": 1.37, "magnetic_order": "ferrimagnetic", "kind_of_order_is_decided_in_this_method": false}, "notes_on_the_results": {"notes": ["Both edges belong to the majority spin.", "The remaining notes are on the crystal's structure and ground state.", "The magnetic order is undecided, since most of the net moment is that of Mn spins, alone or in chains or layers, on which the other spins' couplings largely cancel, and no order was obtained that differs only in that these alternate.", "In its magnetic order, a distortion strains the crystal by up to 0.4% and shifts atoms by up to 0.01 Å, which is averaged out in the structure that is given."]}, "run_times": {"this_property": ["HSE06 single point with band energies (28 atoms, 30 k-points, bands at 5 k-points, spin-polarised): 86 s on 16 vCPUs (AMD EPYC)."]}}